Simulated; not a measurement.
{"formula": "Ag3AsS4", "space_group": "Pmn2_1", "property": "point defect", "of": {"defect": "interstitial H"}, "method": {"name": "r²SCAN supercell at one k-point, searched from several starting structures in PBEsol, corrected for its size, and set against HSE06's band edges", "program": "VASP 6.6.1, with our DFT code for the band edges and the permittivity, and pydefect 0.10.1 for the correction", "known_error": "This sort of defect wasn't checked systematically, but donors' levels deeper than 0.1 eV were 0.4 eV from measured ones on average, and anion vacancies' 0.6 eV; formation energies were 0.5 eV off for Schottky and Frenkel pairs, nearly all in halides, and a like calculation of neutral oxygen vacancies was 0.8 eV off."}, "notes": ["Charges from +1 to −1 were calculated, in a supercell of 48 atoms whose images lie 9.6 Å apart. There, at one mean-value k-point, away from Γ, VASP relaxed twelve defect structures with PBEsol, and then, with r²SCAN, the best at each charge that the defect held. A relaxation stops, often at its first step in the second functional, once it is predicted to gain under 4 meV more in the first or 8 meV in the second, and that gain is counted. One that runs out of steps may have up to 50 meV left. The size correction (after Kumagai and Oba) uses a static permittivity of 9.7 to 10.3 by axis.", "H₂ is taken as no richer than at 1000 K and 1 bar, and all else is at 0 K. Steam and hydrogen's other gaseous compounds are counted only as solids at 0 K, so in a crystal that hydrogen reduces easily the true formation energy is higher.", "Only its likeliest places were calculated, so a lower one may have been missed. Only the nearest neighbours are listed, so longer bonds may be left out.", "The remaining notes are on the crystal's structure and ground state.", "r²SCAN puts Cu's and Ag's filled d levels too high, so such a compound's gap is typically 0.6 to 1.1 eV too narrow, and can close."], "caution": "Some of these results are doubtful; see the notes after them.", "structure": {"cell": {"a": 7.817, "b": 6.987, "c": 6.615}, "sites": [["Ag", "2a", 0, 0.1495, 0], ["Ag", "4b", 0.2327, 0.3096, 0.46], ["As", "2a", 0, 0.8143, 0.4792], ["S", "2a", 0, 0.1029, 0.6101], ["S", "2a", 0, 0.8132, 0.1485], ["S", "4b", 0.2294, 0.6592, 0.5839]], "relaxed_in": "r²SCAN", "starting_structure": "a measured one from the Crystallography Open Database"}, "values": {"host_band_gap_eV": 1.56, "stable_charges": [1, -1], "transition_levels": [{"charges": "+1/-1", "above_valence_band_eV": 0.97, "below_conduction_band_eV": 0.6}], "formation_energy_with_fermi_level_at_valence_band_top_eV": {"+1": 0.3, "0": 1.56, "-1": 2.23}, "formation_energy_with_fermi_level_in_mid_gap_eV": 1.08, "growth_for_these_energies": {"favours_the_defect": "most", "chemical_potentials_from_elements_at_0_K_eV": {"H": -0.71}, "in_equilibrium_with": ["H₂ gas at 1000 K and 1 bar"]}, "capture_of_a_carrier": {"charge_before": 0, "captures": "electron", "zero_phonon_line_eV": 0.89, "relaxation_energy_eV": 1.25, "mean_phonon_energy_meV": null, "huang_rhys_factor": null, "classical_barrier_to_nonradiative_capture_eV": null, "emission_peak_if_radiative_eV": null, "emission_width_at_300_K_eV": null}}, "ground_state": {"method": "r²SCAN", "program": "our DFT code", "energy_above_hull_meV_per_atom": 0, "magnetic_order": "none"}, "notes_on_the_results": {"notes": ["Aligned by the mean electrostatic potential, HSE06's valence-band top lies 0.47 eV below r²SCAN's, and its conduction-band bottom 0.25 eV above r²SCAN's, whose gap is 0.84 eV with the supercell's settings. Unless it is said below, a deep level stays put while those edges move, so its depth changes by that edge's shift.", "The level (+1/−1) takes more than one electron at once (negative U), and there the charge 0 lies 0.29 eV higher.", "At a charge of +1, it has 1 S at 1.36 Å, and one Ag atom has moved 0.9 Å away from it. At a charge of −1, it has 1 S at 1.36 Å, and one S atom has moved 0.9 Å towards it.", "At a charge of 0 the defect can capture an electron from the conduction-band bottom, which frees 0.89 eV. The atoms then rearrange, by 19.9 amu^½ Å in mass-weighted distance, and give 1.25 eV to phonons, which is more than that, so it gives off no light. Of that relaxation, 0.15 eV is the correction for the cell's size, mostly for the ions' polarisation beyond it. The motion and its forces are only those within the cell. An atom moves by 1.5 Å or more, so that distance is too long if a like site lies nearer. By the forces that set off that motion, the phonons' mean energy is 18 meV, and so the Huang–Rhys factor is 69. The two states' parabolas cross 0.03 eV up, which is the classical barrier to capture without light. Any error in HSE06's gap passes into these energies. This capture is at the level (0/−1), 0.67 eV above the valence-band top and 0.89 eV below the conduction-band bottom. That isn't among the levels above, since the state at a charge of 0 misses being stable by 0.29 eV where it comes nearest. In that state, with one unpaired electron and 70% of the atoms' spin on three S and one As, it has 1 S at 1.36 Å, and one Ag atom has moved 0.9 Å away from it. One pair of parabolas doesn't describe so long a move, so the phonons' energy, the Huang–Rhys factor and the barrier can't be trusted. In our tests in GaN, this method's emission peaks were 0.15 to 0.9 eV too low.", "These further numbers aren't settled. At a charge of 0 the search for a trapped electron found one that is bound by 0.36 eV, but only 18% of it lies on its leading atom. The distortion that traps the electron costs 0.42 eV, so that its light would peak at 0.79 eV.", "H is bonded at −1 as it is at +1, so it isn't a hydride there, and the two electrons are on the host."]}, "run_times": {"this_property": ["Our DFT code, r²SCAN single point (16 atoms, 36 k-points): 10 s on 4 vCPUs (AMD EPYC).", "Our DFT code, HSE06 single point with band energies (16 atoms, 54 k-points, bands at 2 k-points): 3.8 min on 16 vCPUs (AMD EPYC).", "Our DFT code, r²SCAN single point with band energies (16 atoms, 54 k-points, bands at 4 k-points): 17 s on 4 vCPUs (AMD EPYC).", "Our DFT code, r²SCAN DFPT Γ-point phonons, permittivity and Born charges with their ground state (16 atoms, 72 k-points, 294-point k-mesh for the density and further k-points of its own for the field's response): 5.4 min on 16 vCPUs (AMD EPYC).", "pydefect, finite-size charge corrections, 17 runs: 2 to 3 s each on 4 vCPUs (AMD EPYC), summing to 43 s.", "Its runs, timed or not, include those on the perfect crystal, and any on an element, but not those behind its hull of competing phases."]}}